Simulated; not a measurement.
{"formula": "C6H8N2O2", "space_group": "P2_1/c", "property": "band gap", "method": {"name": "HSE06, without phonons or spin–orbit coupling, but for the values that name the coupling", "program": "dft", "known_error": ""}, "notes": ["HSE06's band edges were sought on its k-mesh, at points where the ground state's bands lie at or near their edges, and where its own levels pointed to a narrower gap. So a place that symmetry doesn't fix is usually taken from those bands, and is only rough.", "Coordinates of k are in the reciprocal axes of the conventional cell."], "caution": "The crystal's structure or ground state is in some doubt; see the notes after the results.", "structure": {"cell": {"a": 3.888, "b": 8.848, "c": 8.866, "beta": 101.55}, "sites": [["C", "4e", 0.0715, 0.1523, 0.0071], ["C", "4e", 0.1512, 0.1845, 0.521], ["C", "4e", 0.1836, 0.5924, 0.607], ["H", "4e", 0.0151, 0.6234, 0.0725], ["H", "4e", 0.1099, 0.142, 0.6319], ["H", "4e", 0.3402, 0.6637, 0.694], ["H", "4e", 0.4258, 0.1627, 0.5173], ["O", "4e", 0.4962, 0.6099, 0.2777], ["N", "4e", 0.2592, 0.0575, 0.1154]], "relaxed_in": "r²SCAN+rVV10", "starting_structure": "a measured one from the Crystallography Open Database"}, "values": {"band_gap_eV": 3.08, "gap_type": "indirect", "valence_top_at": "zone-boundary point k = (0.5, 0, 0)", "conduction_bottom_at": "near k = (0.26, 0, −0.38)", "least_direct_gap_eV": 3.2, "least_direct_gap_at": "near k = (0.47, 0, −0.33)", "band_gap_with_spin_orbit_eV": 3.08}, "ground_state": {"method": "r²SCAN+rVV10", "program": "dft", "energy_above_hull_meV_per_atom": 370, "band_gap_eV": 2.35, "magnetic_order": "none"}, "notes_on_the_results": {"notes": ["Spin–orbit coupling doesn't change the gap in r²SCAN on this structure, and so is taken not to change HSE06's.", "The remaining notes are on the crystal's structure and ground state.", "Another structure of this formula, a measured one (COD 7052009) in space group P-1, made of separate C₆H₈O₂N₂ molecules whose atoms are bonded differently, lies 255 meV per atom below the crystal."]}, "run_times": {"this_property": ["HSE06 single point with band energies (36 atoms, 45 k-points, bands at 9 k-points): 22 s on 16 vCPUs (AMD EPYC).", "r²SCAN single point (36 atoms, 45 k-points): 11 s on 4 vCPUs (AMD EPYC).", "r²SCAN single point (36 atoms, 144 k-points): 11 s on 16 vCPUs (AMD EPYC).", "r²SCAN single point with band energies, 3 runs (36 atoms, 45 k-points): from 4 s (bands at 20 k-points) to 13 s (bands at 77 k-points) on 16 vCPUs (AMD EPYC), summing to 26 s.", "r²SCAN+SOC single point with band energies (36 atoms, 45 k-points, with a search for the band edges over many further k-points): 16 s on 16 vCPUs (AMD EPYC).", "Together these used 21 vCPU-minutes.", "Of these, the runs added for a study of the band edges with spin–orbit coupling (methods run: r²SCAN, r²SCAN+SOC) used 15 vCPU-minutes.", "A calculation may also rest on runs that weren't added for it."]}}